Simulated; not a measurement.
{"formula": "GaMo3Te3", "space_group": "P6_3/m", "property": "optical response and colour of a metal", "method": {"name": "r²SCAN+rVV10", "program": "dft", "known_error": "In our tests on 21 metals, its reflectance near 633 nm missed the measured one by 4 percentage points in the median, but by 19 to 28 in copper, TiN and AuAl₂, and in an earlier test by 38 in VN."}, "notes": ["The spectrum is that of independent particles, without local fields or spin–orbit coupling. The free electrons' damping isn't calculated, but taken as 0.1 eV. The transitions between bands are smeared by 0.1 eV, and their lifetimes, which would smooth peaks and dips, are left out.", "A reflectance is a flat surface's at normal incidence, and the colour is that of its mirror reflection in daylight. They and ε are means over polarisations. The film is free-standing and has that mean ε, and the sunlight is AM1.5G. The sphere is far smaller than the wavelength, and a value for a range is a mean over photon energy.", "The lowest plasmon is taken as the first energy at which ε₁ rises through zero with an ε₂ under 2, or under 5 if that zero is sharp. The strongest peak of energy loss can lie far higher."], "caution": "Some of these results are doubtful; see the notes after them.", "structure": {"cell": {"a": 9.212, "c": 4.584}, "sites": [["Ga", "2c", "1/3", "2/3", 0.25], ["Mo", "6h", 0.0386, 0.181, 0.25], ["Te", "6h", 0.3873, 0.3049, 0.25]], "relaxed_in": "r²SCAN+rVV10", "starting_structure": "a guess, made by putting other elements into another crystal's structure, and relaxing or resizing it with learned potentials"}, "values": {"unscreened_plasma_energy_of_free_electrons_eV": 1.59, "least_unscreened_plasma_energy_over_polarisations_eV": 0.21, "polarisation_of_plasmon_and_onset": "along c", "lowest_plasmon_eV": 0.57, "interband_onset_eV": 1.14, "width_of_clear_window_above_plasmon_eV": 0.56, "reflectance_percent": {"450 nm": 51, "550 nm": 50, "633 nm": 51, "650 nm": 50}, "permittivity_at_633_nm": {"ε1": 24, "ε2": 21}, "interband_ε2": {"0.5 eV": 0.03, "0.75 eV": 0.76, "1 eV": 1.7, "1.25 eV": 7.1, "1.5 eV": 9.0, "2 eV": 22, "3 eV": 20, "5 eV": 14}, "colour_CIELAB": {"L*": 76, "a*": 1, "b*": -1, "C*": 1}, "sunlight_absorbed_by_an_opaque_piece_percent": 52, "daylight_through_a_10_nm_film_percent": 18, "width_of_hyperbolic_range_eV": 0.21, "absorption_of_a_small_sphere_in_water_um2_per_um3": {"400 to 700 nm": 7.0, "700 to 1350 nm": 1.3}, "mean_interband_ε2_from_800_to_2500_nm": 3.8}, "ground_state": {"method": "r²SCAN+rVV10", "program": "dft", "energy_above_hull_meV_per_atom": 83, "magnetic_order": "none"}, "notes_on_the_results": {"notes": ["The free electrons' plasma energy is 1.59 eV (0.2 across c and 2.7 along c). The plasmon is given for light polarised along c, where the crystal conducts best. With the transitions between bands, the lowest plasmon lies at 0.57 eV, where that polarisation's ε₁ rises through zero and ε₂, with the free electrons' part, is 3.9. With such a loss a zero counts only if its width is under a fifth of its energy, and this one's width is 0.10 eV, which depends on the assumed damping. By axis, the lowest plasmons are: none under 8 eV across c and 0.57 eV along c.", "Up to 8 eV, the mean ε₂ of the transitions between bands has a local peak of 23 at 2.2 eV. For light polarised along c, the ε₂ of the transitions between bands first reaches 1 at 1.14 eV. It stays under 1 from the plasmon up to 1.14 eV, which is a clear window of 0.56 eV.", "At 633 nm, depending on the polarisation, it reflects 48% across c and 56% along c, a contrast of 8 points.", "Between 0.5 and 5 eV, a small sphere of it in water absorbs with its most prominent peak at 0.54 eV, where its cross-section for each volume is 4.1 μm² per μm³ and ε is −2.7 + 4.6i for the polarisation that absorbs most. By 5 eV that cross-section has risen further, to 36. The sphere's plasmon needs ε₁ near −3.5 and a small ε₂.", "From 0.3 eV, the lowest energy that is looked at, to 0.51 eV the crystal is hyperbolic: ε₁ is negative for one polarisation and positive for another, and in both larger in size than ε₂. The loss matters least at 0.33 eV, where ε is 20 + 0.16i across c and −42 + 19i along c. Its upper end is set by the negative ε₁, and just beyond it ε is −4.7 + 5.2i along c.", "Its free electrons move almost only along one direction. Such a metal often opens a gap by a Peierls distortion, which needs a larger cell or less symmetry than the relaxation allows.", "The remaining notes are on the crystal's structure and ground state.", "The ground state's bands, in r²SCAN+rVV10, touch or overlap only slightly, and that functional can close a real gap."]}, "run_times": {"this_property": ["r²SCAN+rVV10 single point with independent-particle optics (14 atoms, 128 k-points, 228 bands, k·p interpolation between the k-points): 3.9 min on 4 vCPUs (Intel Xeon)."]}}